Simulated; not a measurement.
{"formula": "La2MgSi3", "space_group": "Fmmm", "property": "relaxed structure and formation energy", "method": {"name": "r²SCAN", "program": "dft", "known_error": "On alloys and other crystals with few anions or none in our tests, it missed measured formation enthalpies by 0.05 eV per atom and volumes by 1.5% on average. Its competing phases and elements may have used any of our builds. Put on one zero, their energies agreed within 0.13 meV per atom in nine of ten, but about one magnetic run in fifty ended in another state."}, "notes": ["A learned potential took the relaxation's first steps, and DFT finished it. No distortion of lower symmetry was looked for, except any that an order of spins or orbitals brings, so the crystal may be unstable against one.", "The hull is built from a list of measured and predicted phases of these elements, in the same method. Most of those were relaxed by a learned potential and then loosely by DFT, which in a few left the potential's cell as it was.", "The states at the Fermi level are averaged over about 0.1 eV.", "A label such as La1 counts that element's sites, in the structure's order.", "The formation energy is relative to double hcp La, hcp Mg and diamond Si.", "Our list of phases has no other structure of this formula, so none was compared."], "structure": {"cell": {"a": 8.537, "b": 8.887, "c": 14.728}, "sites": [["La", "8f", 0.25, 0.25, 0.25], ["La", "8h", 0, 0.2418, 0], ["Mg", "8i", 0, 0, 0.3349], ["Si", "8i", 0, 0, 0.1617], ["Si", "16n", 0.2422, 0, 0.0805]], "relaxed_in": "r²SCAN", "before_relaxation": {"source": "a calculated one from the Alexandria database", "space_group": "Fmmm", "cell": {"a": 8.568, "b": 8.765, "c": 14.765}, "sites": [["La", "8f", 0.25, 0.25, 0.25], ["La", "8h", 0, 0.2412, 0], ["Mg", "8i", 0, 0, 0.3349], ["Si", "8i", 0, 0, 0.1619], ["Si", "16n", 0.2423, 0, 0.0806]]}}, "values": {"formation_energy_eV_per_atom": -0.624, "energy_above_hull_meV_per_atom": 69, "cohesive_energy_eV_per_atom": 4.55, "band_gap_eV": 0.0, "states_at_fermi_level_per_eV_per_atom": 0.29, "unenhanced_sommerfeld_coefficient_mJ_per_K2_per_mol_of_atoms": 0.69, "density_g_per_cm3": 4.59, "volume_Å3_per_atom": 23.28, "magnetic_order": "none", "dimensions_of_bonding": 3, "is_polar": false, "nearest_neighbours_Å": {"Si–Si": 2.37, "Mg–Si": 2.53, "La–Si": 3.21, "La–Mg": 3.32}, "neighbours": {"La1": "4 Mg at 3.32 Å and 8 Si at 3.34 Å", "La2": "10 Si (6 at 3.21 and 4 at 3.39 Å) and 2 Mg at 3.34 Å", "Mg": "3 Si (2 at 2.53 and 1 at 2.55 Å) and 6 La (4 at 3.32 and 2 at 3.34 Å)", "Si1": "2 Si at 2.39 Å, 1 Mg at 2.55 Å and 6 La (2 at 3.21 and 4 at 3.34 Å)", "Si2": "2 Si at 2.37 and 2.39 Å, 1 Mg at 2.53 Å and 6 La (2 at 3.21, 2 at 3.34 and 2 at 3.39 Å)"}, "lowest_mixture_of_other_formulas": [{"formula": "LaMgSi2", "space_group": "I4_1/amd", "share_of_atoms": 0.4, "formation_energy_eV_per_atom": -0.626, "structure_is_from": "the Materials Project"}, {"formula": "La2MgSi2", "space_group": "P4/mbm", "share_of_atoms": 0.333, "formation_energy_eV_per_atom": -0.724, "structure_is_from": "the Materials Project"}, {"formula": "La3Si5", "space_group": "P-62c", "share_of_atoms": 0.267, "formation_energy_eV_per_atom": -0.753, "structure_is_by_analogy": true}], "energy_above_that_mixture_meV_per_atom": 69}, "notes_on_the_results": {"notes": ["No lower state came from starting with parallel or opposed spins.", "It has no gap, as the valence and conduction bands overlap, by at least 0.57 eV."]}, "run_times": {"relaxation_and_ground_state": ["The learned potential PET-MAD, first guess at the structure, which DFT may not use (12 atoms): 15 s on 4 vCPUs (AMD EPYC).", "r²SCAN single point, 6 runs (12 atoms): from 11 s (128 k-points, light settings) to 26 s (128 k-points, spin-polarised, light settings) on 4 vCPUs (AMD EPYC), summing to 2.0 min.", "r²SCAN single point, 5 runs: from 10 s (12 atoms, 360 k-points) to 14 s (24 atoms, 64 k-points, spin-polarised, light settings) on 16 vCPUs (AMD EPYC), summing to 63 s.", "r²SCAN relaxation (12 atoms, 147 k-points, 5 steps): 11 s on 16 vCPUs (AMD EPYC).", "r²SCAN single point with band energies, 2 runs (12 atoms, 189 k-points): 18 s (bands at 160 k-points) and 31 s (bands at 452 k-points) on 16 vCPUs (AMD EPYC).", "r²SCAN single point with band energies, 2 runs (12 atoms, 189 k-points): 19 s (bands at 8 k-points) and 24 s (bands at 24 k-points) on 4 vCPUs (AMD EPYC).", "Together these used 45 vCPU-minutes."]}}